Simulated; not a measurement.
{"material": "Ir on InGaP₂(001)", "family": "semiconductors under one contact", "design": {"semiconductor": "InGaP2", "face": "(001)", "contact": "Ir"}, "name": "Ir on InGaP₂(001)", "semiconductor": "InGaP2", "semiconductor_face": "(001)", "contact": "Ir", "contact_structure": "fcc", "contact_space_group": "Fm-3m", "spin": "none, so any magnetic order is left out", "terminating_element": null, "segregated_element": null, "method": "Periodic cells of alternating semiconductor and contact, each with two interfaces and its own orientation of the contact, which takes the strain. The learned potential PET-MAD chose each cell's endings and arrangement. Our DFT code then relaxed all but the semiconductor's middle in r²SCAN (PAW, 480 eV). A barrier joins r²SCAN's Fermi level to the bulk's HSE06 band edges through the electrostatic potential in that middle, with spin–orbit coupling in the valence edge. It and the interface energy are means of the cell's two interfaces. The interface energy is against the bulk semiconductor and the strained contact, whose strain energy is the learned potential's, at the chemical potentials given, and against the pure element for any added atoms. A relaxation has settled once its forces are under 0.12 eV/Å and the next step promises under 0.03 eV, or once they are under 0.35 eV/Å and two steps have gained under 0.03 eV.", "check_against_measurements": {"summary": "The calculated electron barriers were compared with 84 published values, for cleanly laid metals and a few silicides on 16 semiconductors, and their difference between two semiconductors under one contact was 0.42 eV off (root mean square), or 0.38 eV without two partly finished cases. Diamond, SiC, GaN and ZnO were then set aside, as their barriers had been 0.6 to 1.2 eV off in separate checks of changing the contact, and on the other eleven it was 0.30 eV off, against 0.58 eV for predicting none, with barriers that were 0.16 eV too low on average, and nearly 0.4 eV on ZnS, ZnTe and CdTe. The difference between two contacts on one III–V crystal was worse than predicting none, and so was that between two nitrides or other such compounds on Si or Ge. On Ge, counting a later comparison, six of the seven contacts that were calculated under 0.35 eV measure 0.49 to 0.60. The ordered alloys, InAs, GaSb, AlSb, AlP, BP, BAs, BeTe, CdSe, the polar faces of CdS, compound contacts on any of these but Si and Ge, hole barriers, interface energies and the effect of changing the face are unchecked.", "properties": {"electron barrier": {"bar": "missed, with an error in a change of 0.42 eV, against a bar of 0.40 and 1.50 for predicting no change, once two partly finished cases are counted", "least_change_taken_as_resolved": "0.45 eV"}}, "failed": {"a barrier's change between two contacts on one III–V crystal": "an error in a change of 0.22 eV, against a bar of 0.40 and 0.17 for predicting no change", "a barrier's change between two nitrides or other such compounds on Si or Ge": "an error in a change of 0.36 eV, against a bar of 0.40 and 0.26 for predicting no change"}}, "notes": ["every interface is clean and at 0 K; the search lets the outer 3 to 4 Å of each crystal mix, which for a reactive metal can take up most or all of the contact, as that may be only 11 Å thick", "the search is short and can miss the lowest arrangement, and the barriers have no image lowering or band bending", "the k-mesh is shifted to leave out the zone's centre, so states at a band's very edge aren't sampled; a negative barrier means that the Fermi level lies in the band, and its size is rough", "VASP supplied the band edges' small steps from the k-mesh to the true extrema, and the spin–orbit shift", "InGaP₂ is an ordered crystal, which stands for the alloy with equal parts"], "caution": "Some of these results are doubtful; see the notes after them.", "electron_barrier_eV": 0.78, "hole_barrier_eV": 0.95, "hse06_band_gap_eV": 1.73, "interface_energy_J_per_m2": 0.46, "values_are": "means over the cells", "cells_without_a_result": 0, "barrier_standard_error_eV": 0.11, "barrier_standard_error_is": "from these cells' scatter", "chemical_potentials_against_the_elements_eV": {"In": -0.56, "Ga": -0.56, "P": -0.28, "Ir": 0.0}, "cells": [{"contact_face": "(100)", "contact_strains_percent": [-1.8, -1.8], "area_angstrom2": 64.1, "formula": "Ga20In16Ir58P41", "electron_barrier_eV": 1.0, "hole_barrier_eV": 0.73, "interface_energy_J_per_m2": 0.44, "rough_electron_barriers_at_the_semiconductors_upper_and_lower_faces_from_the_field_in_its_middle_eV": [1.08, 0.92], "k_mesh": [4, 4, 1], "largest_force_eV_per_angstrom": 0.059, "relaxation_settled": true, "thickest_mixed_layer_angstrom": 0.9, "contact_atoms": 58, "contact_atoms_over_3.6_angstrom_from_the_semiconductors": 27, "structure_from_the_learned_potential": {"lattice_angstrom": [[8.004, 0.0, 0.0], [0.0, 8.004, 0.0], [-2.78, 1.579, 39.679]], "species": ["Ir", "Ir", "Ir", "Ir", "Ir", "Ir", "Ir", "Ir", "Ir", "P", "P", "P", "Ir", "Ir", "P", "Ir", "P", "Ir", "Ir", "Ir", "Ga", "Ga", "Ga", "Ga", "P", "P", "P", "P", "In", "In", "In", "In", "P", "P", "P", "P", "Ga", "Ga", "Ga", "Ga", "P", "P", "P", "P", "In", "In", "In", "In", "P", "P", "P", "P", "Ga", "Ga", "Ga", "Ga", "P", "P", "P", "P", "In", "In", "In", "In", "P", "P", "P", "P", "Ga", "Ga", "Ga", "Ga", "P", "P", "P", "P", "In", "In", "In", "In", "P", "P", "P", "P", "Ga", "Ga", "Ga", "Ga", "Ir", "Ir", "P", "Ir", "Ir", "Ir", "P", "Ir", "Ir", "P", "P", "Ir", "Ir", "Ir", "Ir", "Ir", "Ir", "Ir", "Ir", "Ir", "Ir", "Ir", "Ir", "Ir", "Ir", "Ir", "Ir", "Ir", "Ir", "Ir", "Ir", "Ir", "Ir", "Ir", "Ir", "Ir", "Ir", "Ir", "Ir", "Ir", "Ir", "Ir", "Ir", "Ir", "Ir", "Ir", "Ir"], "cartesian_positions_angstrom": [[0.649, 3.062, -16.131], [3.276, 5.783, -16.1], [0.569, 0.433, -16.095], [5.949, 5.7, -16.045], [5.976, 3.036, -16.06], [3.22, 0.478, -16.016], [3.306, 3.092, -15.982], [5.868, 0.372, -15.851], [0.611, 5.75, -15.896], [7.373, 0.42, -14.063], [2.033, 6.158, -14.037], [1.703, 2.881, -14.022], [7.507, 3.987, -14.001], [4.142, 7.222, -13.907], [6.079, 2.21, -13.848], [3.595, 4.521, -13.743], [5.738, 5.59, -13.714], [1.646, 0.541, -13.621], [3.933, 1.893, -13.338], [7.916, 6.408, -13.156], [4.138, 0.204, -11.561], [7.882, 4.363, -11.518], [3.926, 3.628, -11.463], [0.15, 7.697, -11.165], [1.9, 3.962, -10.192], [5.923, 4.015, -10.158], [6.064, 0.07, -10.096], [2.186, 8.0, -10.071], [5.969, 6.016, -8.593], [2.036, 5.937, -8.583], [1.972, 2.021, -8.563], [6.018, 2.065, -8.55], [8.002, 5.997, -7.051], [-0.003, 2.003, -6.994], [4.005, 5.995, -7.005], [3.994, 2.014, -7.023], [0.0, 0.0, -5.714], [0.0, 4.002, -5.714], [4.002, 8.004, -5.714], [4.002, 4.002, -5.714], [6.003, 0.0, -4.406], [6.003, 4.002, -4.406], [2.001, 8.004, -4.406], [2.001, 4.002, -4.406], [6.003, 6.003, -2.857], [6.003, 2.001, -2.857], [2.001, 6.003, -2.857], [2.001, 2.001, -2.857], [8.004, 6.003, -1.308], [0.0, 2.001, -1.308], [4.002, 6.003, -1.308], [4.002, 2.001, -1.308], [0.0, 0.0, 0.0], [0.0, 4.002, 0.0], [4.002, 8.004, 0.0], [4.002, 4.002, 0.0], [6.003, 0.0, 1.308], [6.003, 4.002, 1.308], [2.001, 8.004, 1.308], [2.001, 4.002, 1.308], [6.003, 6.003, 2.857], [6.003, 2.001, 2.857], [2.001, 6.003, 2.857], [2.001, 2.001, 2.857], [8.004, 6.003, 4.406], [0.0, 2.001, 4.406], [4.002, 6.003, 4.406], [4.002, 2.001, 4.406], [0.0, 0.0, 5.714], [0.0, 4.002, 5.714], [4.002, 8.004, 5.714], [4.002, 4.002, 5.714], [5.992, -0.013, 7.039], [5.992, 4.007, 7.039], [2.013, 7.978, 6.996], [2.013, 4.016, 6.995], [1.997, 1.996, 8.494], [2.067, 5.997, 8.576], [5.98, 1.998, 8.59], [5.972, 6.0, 8.63], [0.04, 5.99, 10.066], [0.026, 1.992, 10.062], [3.943, 1.986, 10.112], [4.0, 5.988, 10.264], [0.256, 7.999, 11.35], [0.252, 3.984, 11.358], [3.62, 0.062, 11.504], [3.616, 3.908, 11.505], [1.873, 7.885, 13.266], [1.874, 4.101, 13.271], [6.235, 1.982, 13.397], [7.142, 7.859, 13.6], [3.687, 5.991, 13.6], [7.146, 4.096, 13.616], [5.88, 5.979, 13.844], [4.457, 0.553, 13.894], [4.459, 3.421, 13.896], [0.68, 5.993, 13.929], [1.725, 1.991, 13.998], [5.862, 1.99, 15.8], [3.169, 1.99, 15.816], [0.491, 1.994, 15.914], [0.53, 7.349, 15.851], [0.529, 4.642, 15.864], [3.162, 7.317, 15.87], [3.16, 4.669, 15.874], [5.841, 4.674, 15.932], [5.842, 7.313, 15.931], [1.814, 5.999, 17.782], [1.846, 3.332, 17.798], [1.851, 0.652, 17.773], [7.164, 5.992, 17.816], [7.15, 3.31, 17.813], [7.154, 0.662, 17.814], [4.48, 6.002, 17.809], [4.494, 3.327, 17.806], [4.5, 0.66, 17.82], [0.491, 4.659, 19.781], [0.495, 1.977, 19.738], [0.496, 7.332, 19.772], [5.813, 4.678, 19.747], [5.815, 2.006, 19.765], [5.829, 7.34, 19.789], [3.146, 4.649, 19.749], [3.151, 1.993, 19.775], [3.144, 7.348, 19.757], [7.182, 3.336, 21.693], [7.168, 0.675, 21.725], [7.164, 6.011, 21.716], [4.486, 3.321, 21.704], [4.497, 0.666, 21.749], [4.492, 6.016, 21.704], [1.814, 3.321, 21.757], [1.835, 0.67, 21.751], [1.847, 5.984, 21.699]]}, "structure_relaxed_in_r2scan": {"lattice_angstrom": [[8.004, 0.0, 0.0], [0.0, 8.004, 0.0], [-2.782, 1.569, 39.734]], "species": ["Ir", "Ir", "Ir", "Ir", "Ir", "Ir", "Ir", "Ir", "Ir", "P", "P", "P", "Ir", "Ir", "P", "Ir", "P", "Ir", "Ir", "Ir", "Ga", "Ga", "Ga", "Ga", "P", "P", "P", "P", "In", "In", "In", "In", "P", "P", "P", "P", "Ga", "Ga", "Ga", "Ga", "P", "P", "P", "P", "In", "In", "In", "In", "P", "P", "P", "P", "Ga", "Ga", "Ga", "Ga", "P", "P", "P", "P", "In", "In", "In", "In", "P", "P", "P", "P", "Ga", "Ga", "Ga", "Ga", "P", "P", "P", "P", "In", "In", "In", "In", "P", "P", "P", "P", "Ga", "Ga", "Ga", "Ga", "Ir", "Ir", "P", "Ir", "Ir", "Ir", "P", "Ir", "Ir", "P", "P", "Ir", "Ir", "Ir", "Ir", "Ir", "Ir", "Ir", "Ir", "Ir", "Ir", "Ir", "Ir", "Ir", "Ir", "Ir", "Ir", "Ir", "Ir", "Ir", "Ir", "Ir", "Ir", "Ir", "Ir", "Ir", "Ir", "Ir", "Ir", "Ir", "Ir", "Ir", "Ir", "Ir", "Ir", "Ir", "Ir"], "cartesian_positions_angstrom": [[0.63, 3.072, -16.108], [3.227, 5.799, -16.078], [0.581, 0.445, -16.064], [5.914, 5.719, -16.013], [5.933, 3.044, -16.042], [3.23, 0.473, -16.045], [3.268, 3.064, -15.993], [5.89, 0.366, -15.921], [0.583, 5.755, -15.911], [7.384, 0.446, -14.062], [2.028, 6.16, -14.009], [1.736, 2.858, -14.022], [7.475, 3.978, -13.976], [4.137, 7.197, -13.928], [6.084, 2.2, -13.824], [3.573, 4.492, -13.753], [5.744, 5.58, -13.678], [1.624, 0.538, -13.51], [3.929, 1.862, -13.357], [7.89, 6.411, -13.171], [4.132, 0.157, -11.589], [7.931, 4.325, -11.526], [3.966, 3.614, -11.484], [0.14, 7.717, -11.187], [1.937, 3.959, -10.209], [5.959, 4.004, -10.178], [6.054, 0.061, -10.119], [2.191, 7.996, -10.096], [5.976, 6.009, -8.608], [2.031, 5.933, -8.591], [1.977, 2.015, -8.574], [6.014, 2.05, -8.56], [8.002, 5.998, -7.058], [-0.002, 2.0, -7.01], [4.009, 5.997, -7.021], [3.994, 2.015, -7.03], [0.0, 0.0, -5.714], [0.0, 4.002, -5.714], [4.002, 8.004, -5.714], [4.002, 4.002, -5.714], [6.003, 0.0, -4.406], [6.003, 4.002, -4.406], [2.001, 8.004, -4.406], [2.001, 4.002, -4.406], [6.003, 6.003, -2.857], [6.003, 2.001, -2.857], [2.001, 6.003, -2.857], [2.001, 2.001, -2.857], [8.004, 6.003, -1.308], [0.0, 2.001, -1.308], [4.002, 6.003, -1.308], [4.002, 2.001, -1.308], [0.0, 0.0, 0.0], [0.0, 4.002, 0.0], [4.002, 8.004, 0.0], [4.002, 4.002, 0.0], [6.003, 0.0, 1.308], [6.003, 4.002, 1.308], [2.001, 8.004, 1.308], [2.001, 4.002, 1.308], [6.003, 6.003, 2.857], [6.003, 2.001, 2.857], [2.001, 6.003, 2.857], [2.001, 2.001, 2.857], [8.004, 6.003, 4.406], [0.0, 2.001, 4.406], [4.002, 6.003, 4.406], [4.002, 2.001, 4.406], [0.0, 0.0, 5.714], [0.0, 4.002, 5.714], [4.002, 8.004, 5.714], [4.002, 4.002, 5.714], [5.987, -0.009, 7.049], [5.987, 4.011, 7.048], [2.019, 7.99, 7.006], [2.019, 4.016, 7.005], [2.042, 2.002, 8.516], [2.075, 6.003, 8.576], [5.971, 2.002, 8.601], [5.978, 6.002, 8.641], [0.055, 6.0, 10.06], [0.038, 2.002, 10.045], [3.961, 2.002, 10.18], [3.993, 6.004, 10.294], [0.234, 8.024, 11.327], [0.239, 3.98, 11.336], [3.603, 0.066, 11.553], [3.608, 3.938, 11.555], [1.813, 7.898, 13.289], [1.821, 4.096, 13.301], [6.322, 1.99, 13.609], [7.101, 7.822, 13.516], [3.646, 6.0, 13.513], [7.102, 4.168, 13.523], [5.79, 5.995, 13.9], [4.443, 0.587, 13.926], [4.449, 3.408, 13.928], [0.679, 5.996, 13.919], [1.691, 1.992, 14.019], [5.824, 1.994, 15.894], [3.111, 1.994, 15.841], [0.464, 1.99, 15.967], [0.507, 7.341, 15.861], [0.504, 4.638, 15.866], [3.151, 7.324, 15.875], [3.145, 4.676, 15.872], [5.814, 4.676, 15.934], [5.818, 7.312, 15.937], [1.796, 5.996, 17.811], [1.822, 3.337, 17.839], [1.826, 0.654, 17.831], [7.14, 5.995, 17.837], [7.131, 3.32, 17.851], [7.134, 0.656, 17.846], [4.458, 6.006, 17.846], [4.465, 3.326, 17.855], [4.477, 0.668, 17.865], [0.477, 4.662, 19.815], [0.48, 1.979, 19.782], [0.478, 7.325, 19.82], [5.8, 4.675, 19.788], [5.801, 2.003, 19.805], [5.814, 7.326, 19.823], [3.132, 4.656, 19.801], [3.133, 1.995, 19.819], [3.129, 7.337, 19.801], [7.145, 3.333, 21.74], [7.134, 0.666, 21.756], [7.135, 6.002, 21.761], [4.467, 3.317, 21.758], [4.477, 0.665, 21.778], [4.462, 6.014, 21.787], [1.8, 3.329, 21.78], [1.82, 0.661, 21.794], [1.822, 5.992, 21.762]]}}, {"contact_face": "(110)", "contact_strains_percent": [4.1, -1.8], "area_angstrom2": 64.1, "formula": "Ga21In16Ir60P41", "electron_barrier_eV": 0.79, "hole_barrier_eV": 0.94, "interface_energy_J_per_m2": 0.43, "rough_electron_barriers_at_the_semiconductors_upper_and_lower_faces_from_the_field_in_its_middle_eV": [0.86, 0.72], "depth_of_the_deepest_atom_whose_bonding_differs_from_the_bulks_angstrom": 4.2, "k_mesh": [4, 4, 1], "largest_force_eV_per_angstrom": 0.066, "relaxation_settled": true, "thickest_mixed_layer_angstrom": 3.9, "contact_atoms": 60, "contact_atoms_over_3.6_angstrom_from_the_semiconductors": 29, "structure_from_the_learned_potential": {"lattice_angstrom": [[8.004, 0.0, 0.0], [0.0, 8.004, 0.0], [-0.291, 2.884, 40.269]], "species": ["Ir", "Ir", "Ir", "Ir", "Ir", "Ir", "Ga", "Ir", "Ir", "Ir", "Ir", "P", "Ir", "Ir", "Ir", "Ir", "Ir", "P", "P", "P", "Ga", "Ir", "Ga", "Ir", "Ir", "Ir", "Ga", "P", "P", "P", "P", "In", "In", "In", "In", "P", "P", "P", "P", "Ga", "Ga", "Ga", "Ga", "P", "P", "P", "P", "In", "In", "In", "In", "P", "P", "P", "P", "Ga", "Ga", "Ga", "Ga", "P", "P", "P", "P", "In", "In", "In", "In", "P", "P", "P", "P", "Ga", "Ga", "Ga", "Ga", "P", "P", "P", "P", "In", "In", "In", "In", "P", "P", "P", "P", "Ga", "Ga", "Ga", "Ga", "P", "Ir", "Ir", "P", "P", "P", "P", "Ir", "Ir", "Ir", "Ga", "Ir", "Ir", "Ir", "Ir", "Ir", "Ir", "Ir", "Ir", "Ir", "Ir", "Ir", "Ir", "Ir", "Ir", "Ir", "Ir", "Ir", "Ir", "Ir", "Ir", "Ir", "Ir", "Ir", "Ir", "Ir", "Ir", "Ir", "Ir", "Ir", "Ir", "Ir", "Ir", "Ir", "Ir", "Ir", "Ir"], "cartesian_positions_angstrom": [[2.004, 6.435, -16.655], [2.07, 1.094, -16.605], [5.976, 1.162, -16.593], [2.054, 3.759, -16.536], [5.979, 3.796, -16.502], [5.997, 6.428, -16.479], [7.951, 2.582, -15.296], [0.04, 7.872, -15.23], [4.059, 5.053, -15.182], [0.128, 5.145, -15.168], [4.044, 2.394, -15.18], [5.806, 7.858, -14.741], [2.113, 6.643, -14.091], [1.825, 1.342, -13.921], [6.013, 3.761, -13.601], [2.112, 3.985, -13.562], [4.132, 0.185, -13.292], [7.369, 5.546, -13.08], [3.924, 5.859, -13.025], [3.844, 2.497, -12.911], [7.774, 2.032, -12.729], [6.8, 7.65, -12.57], [1.18, 7.75, -12.054], [0.132, 4.125, -11.56], [4.1, 4.247, -11.51], [5.625, 1.926, -11.348], [4.12, 7.916, -10.799], [6.148, 4.066, -10.371], [2.087, 4.138, -10.298], [6.368, 7.832, -10.297], [2.032, -0.031, -9.913], [2.003, 2.172, -8.659], [6.01, 2.072, -8.599], [5.976, 5.907, -8.542], [1.952, 5.902, -8.51], [7.972, 5.992, -6.983], [0.015, 2.014, -7.059], [3.98, 5.999, -7.003], [3.996, 2.005, -7.055], [0.0, 0.0, -5.714], [0.0, 4.002, -5.714], [4.002, 8.004, -5.714], [4.002, 4.002, -5.714], [6.003, 0.0, -4.406], [6.003, 4.002, -4.406], [2.001, 8.004, -4.406], [2.001, 4.002, -4.406], [6.003, 6.003, -2.857], [6.003, 2.001, -2.857], [2.001, 6.003, -2.857], [2.001, 2.001, -2.857], [8.004, 6.003, -1.308], [0.0, 2.001, -1.308], [4.002, 6.003, -1.308], [4.002, 2.001, -1.308], [0.0, 0.0, 0.0], [0.0, 4.002, 0.0], [4.002, 8.004, 0.0], [4.002, 4.002, 0.0], [6.003, 0.0, 1.308], [6.003, 4.002, 1.308], [2.001, 8.004, 1.308], [2.001, 4.002, 1.308], [6.003, 6.003, 2.857], [6.003, 2.001, 2.857], [2.001, 6.003, 2.857], [2.001, 2.001, 2.857], [8.004, 6.003, 4.406], [0.0, 2.001, 4.406], [4.002, 6.003, 4.406], [4.002, 2.001, 4.406], [0.0, 0.0, 5.714], [0.0, 4.002, 5.714], [4.002, 8.004, 5.714], [4.002, 4.002, 5.714], [5.98, -0.0, 7.025], [5.994, 3.979, 6.987], [2.024, 7.998, 7.037], [2.012, 4.004, 7.033], [5.942, 5.965, 8.527], [5.914, 2.016, 8.572], [2.077, 2.002, 8.592], [2.091, 5.999, 8.606], [7.986, 6.104, 9.998], [7.991, 2.012, 10.023], [4.058, 5.848, 10.243], [4.001, 2.044, 10.27], [7.854, 4.07, 11.12], [4.325, 7.939, 11.436], [7.707, 0.081, 11.446], [3.954, 3.96, 11.916], [1.988, 7.595, 12.405], [6.048, 0.044, 13.24], [7.698, 4.12, 13.479], [1.508, 5.682, 13.521], [5.984, 5.715, 13.543], [6.028, 2.406, 13.597], [1.469, 2.573, 13.765], [3.485, 0.004, 14.049], [3.747, 5.332, 14.164], [3.758, 2.675, 14.174], [0.106, 0.052, 14.411], [5.786, 4.0, 15.587], [1.671, 4.015, 15.598], [5.689, 6.691, 15.632], [1.789, 6.646, 15.625], [5.692, 1.316, 15.641], [1.799, 1.332, 15.645], [7.72, 7.994, 16.965], [7.736, 5.327, 16.923], [7.735, 2.664, 16.934], [3.713, 7.992, 16.999], [3.765, 5.316, 17.012], [3.778, 2.671, 17.039], [5.746, 6.662, 18.326], [1.737, 6.661, 18.332], [5.75, 1.324, 18.314], [1.73, 1.331, 18.296], [5.755, 3.998, 18.301], [1.748, 3.992, 18.285], [3.743, 7.993, 19.672], [7.742, 7.998, 19.667], [3.739, 2.661, 19.675], [7.74, 2.653, 19.658], [3.736, 5.336, 19.665], [7.746, 5.329, 19.617], [1.758, 1.328, 20.982], [5.724, 1.329, 21.044], [1.738, 4.001, 20.993], [5.751, 3.993, 20.98], [1.742, 6.661, 21.038], [5.765, 6.666, 21.06], [7.738, 2.668, 22.328], [3.705, 2.67, 22.384], [7.763, 5.324, 22.321], [3.741, 5.32, 22.336], [7.75, 7.981, 22.361], [3.741, 8.035, 22.351]]}, "structure_relaxed_in_r2scan": {"lattice_angstrom": [[8.004, 0.0, 0.0], [0.0, 8.004, 0.0], [-0.31, 2.915, 40.273]], "species": ["Ir", "Ir", "Ir", "Ir", "Ir", "Ir", "Ga", "Ir", "Ir", "Ir", "Ir", "P", "Ir", "Ir", "Ir", "Ir", "Ir", "P", "P", "P", "Ga", "Ir", "Ga", "Ir", "Ir", "Ir", "Ga", "P", "P", "P", "P", "In", "In", "In", "In", "P", "P", "P", "P", "Ga", "Ga", "Ga", "Ga", "P", "P", "P", "P", "In", "In", "In", "In", "P", "P", "P", "P", "Ga", "Ga", "Ga", "Ga", "P", "P", "P", "P", "In", "In", "In", "In", "P", "P", "P", "P", "Ga", "Ga", "Ga", "Ga", "P", "P", "P", "P", "In", "In", "In", "In", "P", "P", "P", "P", "Ga", "Ga", "Ga", "Ga", "P", "Ir", "Ir", "P", "P", "P", "P", "Ir", "Ir", "Ir", "Ga", "Ir", "Ir", "Ir", "Ir", "Ir", "Ir", "Ir", "Ir", "Ir", "Ir", "Ir", "Ir", "Ir", "Ir", "Ir", "Ir", "Ir", "Ir", "Ir", "Ir", "Ir", "Ir", "Ir", "Ir", "Ir", "Ir", "Ir", "Ir", "Ir", "Ir", "Ir", "Ir", "Ir", "Ir", "Ir", "Ir"], "cartesian_positions_angstrom": [[2.005, 6.407, -16.663], [2.09, 1.064, -16.602], [6.018, 1.129, -16.578], [2.084, 3.744, -16.544], [6.006, 3.781, -16.521], [6.021, 6.419, -16.484], [7.986, 2.558, -15.298], [0.056, 7.832, -15.226], [4.095, 5.056, -15.195], [0.148, 5.118, -15.174], [4.038, 2.365, -15.186], [5.798, 7.832, -14.712], [2.213, 6.732, -14.164], [1.821, 1.359, -13.918], [5.99, 3.715, -13.606], [2.148, 4.016, -13.584], [4.154, 0.173, -13.217], [7.378, 5.469, -13.076], [3.918, 5.81, -13.014], [3.843, 2.5, -12.923], [7.781, 2.007, -12.716], [6.832, 7.578, -12.568], [1.223, 7.702, -12.085], [0.111, 4.088, -11.515], [4.1, 4.212, -11.489], [5.655, 1.897, -11.363], [4.212, 7.879, -10.746], [6.116, 4.071, -10.311], [2.074, 4.18, -10.304], [6.505, 7.894, -10.291], [2.079, -0.025, -9.933], [1.984, 2.192, -8.694], [6.002, 2.124, -8.584], [5.948, 5.956, -8.573], [1.938, 5.927, -8.504], [7.946, 5.995, -6.994], [0.019, 2.017, -7.06], [3.973, 5.999, -7.005], [3.97, 2.01, -7.065], [0.0, 0.0, -5.714], [0.0, 4.002, -5.714], [4.002, 8.004, -5.714], [4.002, 4.002, -5.714], [6.003, 0.0, -4.406], [6.003, 4.002, -4.406], [2.001, 8.004, -4.406], [2.001, 4.002, -4.406], [6.003, 6.003, -2.857], [6.003, 2.001, -2.857], [2.001, 6.003, -2.857], [2.001, 2.001, -2.857], [8.004, 6.003, -1.308], [0.0, 2.001, -1.308], [4.002, 6.003, -1.308], [4.002, 2.001, -1.308], [0.0, 0.0, 0.0], [0.0, 4.002, 0.0], [4.002, 8.004, 0.0], [4.002, 4.002, 0.0], [6.003, 0.0, 1.308], [6.003, 4.002, 1.308], [2.001, 8.004, 1.308], [2.001, 4.002, 1.308], [6.003, 6.003, 2.857], [6.003, 2.001, 2.857], [2.001, 6.003, 2.857], [2.001, 2.001, 2.857], [8.004, 6.003, 4.406], [0.0, 2.001, 4.406], [4.002, 6.003, 4.406], [4.002, 2.001, 4.406], [0.0, 0.0, 5.714], [0.0, 4.002, 5.714], [4.002, 8.004, 5.714], [4.002, 4.002, 5.714], [5.978, 0.005, 7.029], [5.996, 3.981, 6.997], [2.027, 8.006, 7.04], [2.011, 4.008, 7.033], [5.951, 5.97, 8.534], [5.912, 2.015, 8.583], [2.074, 2.009, 8.594], [2.098, 6.003, 8.604], [7.997, 6.125, 10.008], [7.99, 1.995, 10.029], [4.06, 5.872, 10.239], [3.994, 2.056, 10.275], [7.85, 4.07, 11.101], [4.305, 7.961, 11.434], [7.709, 0.077, 11.472], [3.958, 3.98, 11.95], [1.987, 7.548, 12.408], [6.018, 0.039, 13.239], [7.698, 4.102, 13.458], [1.502, 5.656, 13.563], [6.006, 5.709, 13.571], [6.02, 2.394, 13.602], [1.466, 2.565, 13.763], [3.446, 0.002, 14.048], [3.774, 5.341, 14.189], [3.768, 2.669, 14.184], [0.048, 0.037, 14.463], [5.759, 3.997, 15.593], [1.68, 4.008, 15.603], [5.719, 6.69, 15.656], [1.765, 6.65, 15.65], [5.712, 1.317, 15.657], [1.78, 1.34, 15.662], [7.722, 8.004, 16.993], [7.732, 5.327, 16.965], [7.746, 2.673, 16.97], [3.72, 8.001, 16.993], [3.759, 5.332, 17.017], [3.764, 2.679, 17.032], [5.737, 6.667, 18.335], [1.756, 6.672, 18.34], [5.746, 1.336, 18.331], [1.733, 1.338, 18.323], [5.759, 4.0, 18.315], [1.751, 4.005, 18.302], [3.744, 7.995, 19.673], [7.75, 8.002, 19.683], [3.743, 2.665, 19.674], [7.744, 2.665, 19.674], [3.739, 5.338, 19.683], [7.749, 5.336, 19.641], [1.772, 1.332, 20.996], [5.721, 1.338, 21.048], [1.751, 4.006, 21.005], [5.752, 3.995, 20.992], [1.736, 6.664, 21.048], [5.771, 6.671, 21.058], [7.75, 2.668, 22.334], [3.727, 2.669, 22.369], [7.761, 5.328, 22.332], [3.753, 5.326, 22.361], [7.742, 7.992, 22.368], [3.747, 8.033, 22.368]]}}, {"contact_face": "(100)", "contact_strains_percent": [4.1, 4.1], "area_angstrom2": 64.1, "formula": "Ga21In16Ir54P41", "electron_barrier_eV": 0.49, "hole_barrier_eV": 1.24, "interface_energy_J_per_m2": 0.28, "rough_electron_barriers_at_the_semiconductors_upper_and_lower_faces_from_the_field_in_its_middle_eV": [0.38, 0.6], "k_mesh": [4, 4, 1], "largest_force_eV_per_angstrom": 0.111, "relaxation_settled": true, "thickest_mixed_layer_angstrom": 1.7, "contact_atoms": 54, "contact_atoms_over_3.6_angstrom_from_the_semiconductors": 26, "structure_from_the_learned_potential": {"lattice_angstrom": [[8.004, 0.0, 0.0], [0.0, 8.004, 0.0], [0.124, 3.593, 39.382]], "species": ["Ir", "Ir", "Ir", "Ir", "Ir", "Ir", "Ir", "Ir", "P", "P", "P", "Ir", "Ir", "P", "Ir", "P", "Ir", "Ir", "Ga", "Ir", "Ga", "Ga", "Ga", "Ga", "P", "P", "P", "P", "In", "In", "In", "In", "P", "P", "P", "P", "Ga", "Ga", "Ga", "Ga", "P", "P", "P", "P", "In", "In", "In", "In", "P", "P", "P", "P", "Ga", "Ga", "Ga", "Ga", "P", "P", "P", "P", "In", "In", "In", "In", "P", "P", "P", "P", "Ga", "Ga", "Ga", "Ga", "P", "P", "P", "P", "In", "In", "In", "In", "P", "P", "P", "P", "Ga", "Ga", "Ga", "Ga", "P", "P", "P", "P", "Ir", "Ir", "Ir", "Ir", "Ir", "Ir", "Ir", "Ir", "Ir", "Ir", "Ir", "Ir", "Ir", "Ir", "Ir", "Ir", "Ir", "Ir", "Ir", "Ir", "Ir", "Ir", "Ir", "Ir", "Ir", "Ir", "Ir", "Ir", "Ir", "Ir", "Ir", "Ir", "Ir", "Ir", "Ir", "Ir", "Ir", "Ir", "Ir", "Ir"], "cartesian_positions_angstrom": [[3.848, 6.453, -15.987], [7.845, 2.44, -15.952], [3.892, 2.415, -15.929], [7.9, 6.375, -15.919], [5.885, 4.425, -15.804], [5.85, 0.437, -15.982], [1.839, 0.472, -15.697], [1.887, 4.327, -15.767], [5.93, 2.281, -14.496], [2.01, 2.423, -14.351], [0.182, 7.592, -14.054], [7.89, 4.433, -13.915], [3.929, 4.666, -13.872], [3.847, 6.99, -13.803], [7.947, 1.849, -13.286], [6.017, 5.526, -13.539], [4.015, 1.981, -13.236], [5.937, 7.823, -13.322], [1.792, 5.499, -12.937], [2.056, -0.046, -12.82], [7.922, 3.674, -11.528], [3.992, 3.769, -11.52], [4.225, 0.649, -11.261], [7.879, 0.636, -11.216], [6.035, 7.986, -9.964], [2.037, 7.999, -10.259], [1.957, 4.004, -10.22], [5.976, 3.964, -10.148], [1.992, 5.987, -8.657], [2.01, 2.038, -8.623], [6.005, 2.06, -8.47], [6.004, 5.894, -8.529], [8.031, 6.003, -7.037], [0.04, 2.003, -7.013], [3.969, 6.001, -7.045], [3.969, 2.002, -7.01], [0.0, 0.0, -5.714], [0.0, 4.002, -5.714], [4.002, 8.004, -5.714], [4.002, 4.002, -5.714], [6.003, 0.0, -4.406], [6.003, 4.002, -4.406], [2.001, 8.004, -4.406], [2.001, 4.002, -4.406], [6.003, 6.003, -2.857], [6.003, 2.001, -2.857], [2.001, 6.003, -2.857], [2.001, 2.001, -2.857], [8.004, 6.003, -1.308], [0.0, 2.001, -1.308], [4.002, 6.003, -1.308], [4.002, 2.001, -1.308], [0.0, 0.0, 0.0], [0.0, 4.002, 0.0], [4.002, 8.004, 0.0], [4.002, 4.002, 0.0], [6.003, 0.0, 1.308], [6.003, 4.002, 1.308], [2.001, 8.004, 1.308], [2.001, 4.002, 1.308], [6.003, 6.003, 2.857], [6.003, 2.001, 2.857], [2.001, 6.003, 2.857], [2.001, 2.001, 2.857], [8.004, 6.003, 4.406], [0.0, 2.001, 4.406], [4.002, 6.003, 4.406], [4.002, 2.001, 4.406], [0.0, 0.0, 5.714], [0.0, 4.002, 5.714], [4.002, 8.004, 5.714], [4.002, 4.002, 5.714], [6.004, -0.006, 7.029], [6.004, 3.997, 7.029], [2.002, 7.998, 7.029], [2.002, 3.997, 7.028], [1.998, 1.997, 8.564], [6.0, 1.996, 8.564], [1.998, 5.998, 8.564], [6.0, 5.998, 8.565], [8.001, 1.987, 10.12], [3.998, 1.988, 10.12], [8.001, 5.989, 10.121], [3.998, 5.989, 10.121], [0.006, 3.988, 11.394], [0.006, 7.99, 11.393], [4.005, 7.99, 11.392], [4.006, 3.988, 11.394], [6.001, 7.987, 12.819], [2.002, 7.986, 12.823], [6.002, 3.983, 12.822], [1.999, 3.982, 12.823], [4.001, 7.984, 14.048], [8.001, 3.984, 14.05], [4.001, 3.986, 14.048], [8.001, 7.983, 14.043], [2.001, 5.986, 14.108], [6.002, 1.982, 14.106], [6.002, 5.987, 14.102], [1.998, 1.984, 14.11], [8.002, 1.98, 15.998], [3.997, 1.983, 15.996], [3.996, 5.986, 15.992], [8.001, 5.985, 15.988], [6.004, 7.984, 16.042], [1.996, 3.981, 16.047], [5.996, 3.986, 16.035], [1.996, 7.983, 16.041], [8.003, 7.985, 17.85], [5.999, 5.982, 17.856], [7.988, 3.983, 17.846], [5.994, 1.996, 17.852], [4.0, 7.999, 17.843], [1.995, 5.986, 17.866], [4.003, 3.986, 17.851], [2.001, 1.986, 17.868], [6.002, 7.979, 19.725], [4.004, 5.998, 19.722], [6.005, 3.971, 19.761], [3.987, 1.982, 19.774], [2.001, 7.979, 19.76], [8.01, 5.968, 19.725], [1.995, 3.995, 19.78], [8.001, 1.978, 19.754], [4.017, 7.978, 21.622], [2.006, 5.977, 21.604], [3.98, 4.002, 21.62], [1.981, 1.96, 21.631], [7.998, 7.979, 21.599], [6.005, 5.997, 21.556], [8.01, 3.984, 21.632], [6.014, 1.942, 21.604]]}, "structure_relaxed_in_r2scan": {"lattice_angstrom": [[8.004, 0.0, 0.0], [0.0, 8.004, 0.0], [0.108, 3.617, 39.321]], "species": ["Ir", "Ir", "Ir", "Ir", "Ir", "Ir", "Ir", "Ir", "P", "P", "P", "Ir", "Ir", "P", "Ir", "P", "Ir", "Ir", "Ga", "Ir", "Ga", "Ga", "Ga", "Ga", "P", "P", "P", "P", "In", "In", "In", "In", "P", "P", "P", "P", "Ga", "Ga", "Ga", "Ga", "P", "P", "P", "P", "In", "In", "In", "In", "P", "P", "P", "P", "Ga", "Ga", "Ga", "Ga", "P", "P", "P", "P", "In", "In", "In", "In", "P", "P", "P", "P", "Ga", "Ga", "Ga", "Ga", "P", "P", "P", "P", "In", "In", "In", "In", "P", "P", "P", "P", "Ga", "Ga", "Ga", "Ga", "P", "P", "P", "P", "Ir", "Ir", "Ir", "Ir", "Ir", "Ir", "Ir", "Ir", "Ir", "Ir", "Ir", "Ir", "Ir", "Ir", "Ir", "Ir", "Ir", "Ir", "Ir", "Ir", "Ir", "Ir", "Ir", "Ir", "Ir", "Ir", "Ir", "Ir", "Ir", "Ir", "Ir", "Ir", "Ir", "Ir", "Ir", "Ir", "Ir", "Ir", "Ir", "Ir"], "cartesian_positions_angstrom": [[3.867, 6.449, -16.002], [7.863, 2.404, -15.958], [3.902, 2.394, -15.932], [7.927, 6.342, -15.926], [5.9, 4.409, -15.788], [5.861, 0.408, -16.017], [1.872, 0.452, -15.675], [1.902, 4.284, -15.839], [5.893, 2.237, -14.558], [2.0, 2.404, -14.394], [0.193, 7.621, -14.122], [7.949, 4.446, -13.938], [3.906, 4.69, -13.895], [3.828, 6.996, -13.828], [7.91, 1.859, -13.307], [6.029, 5.493, -13.587], [4.003, 2.011, -13.244], [5.927, 7.782, -13.34], [1.806, 5.506, -12.863], [2.04, -0.04, -12.836], [7.914, 3.676, -11.552], [3.99, 3.785, -11.545], [4.258, 0.621, -11.318], [7.864, 0.598, -11.251], [6.032, 8.008, -9.939], [2.046, 8.004, -10.288], [1.954, 3.994, -10.22], [5.971, 4.0, -10.163], [1.991, 5.994, -8.676], [2.016, 2.02, -8.644], [6.006, 2.097, -8.489], [6.005, 5.912, -8.522], [8.039, 6.004, -7.032], [0.044, 2.003, -7.019], [3.963, 6.0, -7.039], [3.971, 2.004, -7.012], [0.0, 0.0, -5.714], [0.0, 4.002, -5.714], [4.002, 8.004, -5.714], [4.002, 4.002, -5.714], [6.003, 0.0, -4.406], [6.003, 4.002, -4.406], [2.001, 8.004, -4.406], [2.001, 4.002, -4.406], [6.003, 6.003, -2.857], [6.003, 2.001, -2.857], [2.001, 6.003, -2.857], [2.001, 2.001, -2.857], [8.004, 6.003, -1.308], [0.0, 2.001, -1.308], [4.002, 6.003, -1.308], [4.002, 2.001, -1.308], [0.0, 0.0, 0.0], [0.0, 4.002, 0.0], [4.002, 8.004, 0.0], [4.002, 4.002, 0.0], [6.003, 0.0, 1.308], [6.003, 4.002, 1.308], [2.001, 8.004, 1.308], [2.001, 4.002, 1.308], [6.003, 6.003, 2.857], [6.003, 2.001, 2.857], [2.001, 6.003, 2.857], [2.001, 2.001, 2.857], [8.004, 6.003, 4.406], [0.0, 2.001, 4.406], [4.002, 6.003, 4.406], [4.002, 2.001, 4.406], [0.0, 0.0, 5.714], [0.0, 4.002, 5.714], [4.002, 8.004, 5.714], [4.002, 4.002, 5.714], [6.003, -0.004, 7.035], [6.003, 3.998, 7.034], [2.001, 8.001, 7.033], [2.001, 3.999, 7.035], [2.001, 1.996, 8.59], [6.002, 1.997, 8.591], [2.0, 6.0, 8.59], [6.002, 5.998, 8.592], [8.004, 1.992, 10.149], [4.001, 1.992, 10.151], [8.004, 5.995, 10.151], [4.0, 5.995, 10.15], [0.011, 3.992, 11.416], [0.002, 7.995, 11.418], [4.005, 7.994, 11.416], [3.997, 3.993, 11.417], [6.002, 7.999, 12.832], [2.001, 7.99, 12.832], [6.003, 3.992, 12.831], [2.001, 3.988, 12.84], [4.002, 7.987, 14.034], [7.998, 3.991, 14.038], [4.008, 3.998, 14.043], [8.003, 7.984, 14.035], [2.002, 5.988, 14.098], [6.003, 1.991, 14.098], [6.001, 5.991, 14.099], [2.001, 1.985, 14.106], [8.008, 1.985, 15.98], [4.0, 1.985, 15.975], [4.0, 5.986, 15.978], [8.002, 5.983, 15.973], [5.998, 7.993, 16.021], [2.0, 3.988, 16.02], [5.996, 3.992, 16.011], [1.998, 7.988, 16.02], [8.002, 7.973, 17.806], [6.003, 5.984, 17.813], [7.994, 3.977, 17.8], [6.003, 2.005, 17.79], [3.996, 7.997, 17.798], [1.997, 5.991, 17.808], [4.005, 3.988, 17.809], [2.006, 1.994, 17.797], [6.006, 7.978, 19.688], [4.003, 6.017, 19.696], [6.009, 3.962, 19.704], [3.989, 1.98, 19.735], [2.004, 7.985, 19.706], [8.002, 5.973, 19.686], [1.992, 3.984, 19.723], [8.001, 1.985, 19.725], [4.019, 8.001, 21.569], [2.002, 5.968, 21.538], [3.976, 4.002, 21.531], [1.978, 1.965, 21.55], [8.001, 8.001, 21.545], [6.002, 5.989, 21.494], [8.016, 3.994, 21.553], [6.006, 1.934, 21.542]]}}, {"contact_face": "(111)", "contact_strains_percent": [4.1, 0.2], "area_angstrom2": 80.1, "formula": "Ga26In21Ir70P50", "electron_barrier_eV": 0.85, "hole_barrier_eV": 0.89, "interface_energy_J_per_m2": 0.71, "k_mesh": [6, 2, 1], "largest_force_eV_per_angstrom": 0.097, "relaxation_settled": true, "thickest_mixed_layer_angstrom": 0.4, "contact_atoms": 70, "contact_atoms_over_3.6_angstrom_from_the_semiconductors": 42, "structure_from_the_learned_potential": {"lattice_angstrom": [[4.002, 4.002, 0.0], [-12.006, 8.004, 0.0], [-0.93, 2.917, 40.169]], "species": ["Ir", "Ir", "Ir", "Ir", "Ir", "Ir", "Ir", "Ir", "Ir", "Ir", "Ir", "Ir", "Ir", "Ir", "Ir", "Ir", "Ir", "Ir", "Ir", "Ir", "Ir", "Ir", "In", "Ir", "P", "P", "P", "P", "P", "Ga", "Ga", "Ga", "Ga", "Ga", "P", "P", "P", "P", "P", "In", "In", "In", "In", "In", "P", "P", "P", "P", "P", "Ga", "Ga", "Ga", "Ga", "Ga", "P", "P", "P", "P", "P", "In", "In", "In", "In", "In", "P", "P", "P", "P", "P", "Ga", "Ga", "Ga", "Ga", "Ga", "P", "P", "P", "P", "P", "In", "In", "In", "In", "In", "P", "P", "P", "P", "P", "Ga", "Ga", "Ga", "Ga", "Ga", "P", "P", "P", "P", "P", "In", "In", "In", "In", "In", "P", "P", "P", "P", "P", "Ga", "Ga", "Ga", "Ga", "Ga", "P", "P", "P", "P", "P", "Ir", "Ir", "Ir", "Ir", "Ir", "Ir", "Ga", "Ir", "Ir", "Ir", "Ir", "Ir", "Ir", "Ir", "Ir", "Ir", "Ir", "Ir", "Ir", "Ir", "Ir", "Ir", "Ir", "Ir", "Ir", "Ir", "Ir", "Ir", "Ir", "Ir", "Ir", "Ir", "Ir", "Ir", "Ir", "Ir", "Ir", "Ir", "Ir", "Ir", "Ir", "Ir", "Ir", "Ir", "Ir", "Ir", "Ir", "Ir"], "cartesian_positions_angstrom": [[-8.417, 10.691, -16.846], [0.887, 3.35, -16.852], [0.265, 6.026, -16.798], [-2.422, 6.694, -16.791], [-1.075, 1.362, -16.826], [-5.76, 10.049, -16.818], [-5.096, 7.347, -16.782], [-7.777, 8.025, -16.798], [-7.113, 5.372, -16.753], [-10.411, 8.699, -16.811], [-4.421, 4.699, -16.759], [-1.771, 3.978, -16.766], [2.409, 3.833, -14.678], [0.459, 1.859, -14.646], [-0.846, 7.111, -14.609], [-0.198, 4.486, -14.603], [-2.823, 5.173, -14.59], [-3.514, 7.768, -14.479], [-6.866, 11.203, -14.556], [-8.924, 9.156, -14.526], [-8.261, 6.507, -14.496], [-5.514, 5.788, -14.389], [-6.22, 8.487, -14.387], [-2.131, 2.492, -14.307], [-8.482, 10.799, -13.031], [-7.193, 5.41, -12.887], [0.151, 6.109, -12.821], [-3.91, 5.9, -12.728], [-0.493, 2.166, -12.637], [-9.395, 7.734, -12.558], [-0.124, 4.125, -11.416], [-3.992, 3.989, -11.3], [-3.86, 7.809, -11.209], [3.633, 4.254, -11.187], [-6.041, 7.988, -10.405], [-10.176, 7.984, -10.326], [-2.028, 4.07, -10.008], [-5.907, 3.967, -9.952], [1.73, 4.039, -9.936], [-5.962, 9.905, -8.754], [-6.007, 6.152, -8.641], [-9.967, 9.924, -8.605], [-2.009, 2.064, -8.473], [-2.011, 6.013, -8.409], [-8.021, 6.022, -7.079], [0.011, 6.008, -6.945], [-4.067, 6.011, -6.992], [-7.946, 9.994, -7.09], [0.041, 1.981, -7.021], [-8.004, 8.004, -5.714], [-4.002, 4.002, -5.714], [-4.002, 8.004, -5.714], [0.0, 0.0, -5.714], [0.0, 4.002, -5.714], [-10.005, 8.004, -4.406], [-2.001, 8.004, -4.406], [-6.003, 8.004, -4.406], [2.001, 4.002, -4.406], [-2.001, 4.002, -4.406], [-6.003, 10.005, -2.857], [-2.001, 6.003, -2.857], [-6.003, 6.003, -2.857], [2.001, 2.001, -2.857], [-2.001, 2.001, -2.857], [-8.004, 6.003, -1.308], [0.0, 6.003, -1.308], [-4.002, 6.003, -1.308], [-8.004, 10.005, -1.308], [0.0, 2.001, -1.308], [-8.004, 8.004, 0.0], [-4.002, 4.002, 0.0], [-4.002, 8.004, 0.0], [0.0, 0.0, 0.0], [0.0, 4.002, 0.0], [-10.005, 8.004, 1.308], [-2.001, 8.004, 1.308], [-6.003, 8.004, 1.308], [2.001, 4.002, 1.308], [-2.001, 4.002, 1.308], [-6.003, 10.005, 2.857], [-2.001, 6.003, 2.857], [-6.003, 6.003, 2.857], [2.001, 2.001, 2.857], [-2.001, 2.001, 2.857], [-8.004, 6.003, 4.406], [0.0, 6.003, 4.406], [-4.002, 6.003, 4.406], [-8.004, 10.005, 4.406], [0.0, 2.001, 4.406], [-8.004, 8.004, 5.714], [-4.002, 4.002, 5.714], [-4.002, 8.004, 5.714], [0.0, 0.0, 5.714], [0.0, 4.002, 5.714], [-9.986, 7.983, 7.071], [-2.022, 8.041, 7.024], [-6.012, 8.056, 7.087], [2.007, 3.942, 6.989], [-1.995, 4.008, 6.95], [-1.992, 1.988, 8.42], [-1.943, 5.992, 8.479], [-6.094, 6.038, 8.61], [-9.864, 10.0, 8.624], [-6.108, 10.042, 8.743], [-3.973, 5.722, 9.942], [-0.032, 2.073, 9.962], [0.065, 5.958, 10.018], [-8.036, 5.83, 10.333], [-8.031, 9.938, 10.377], [-3.779, 7.631, 11.19], [3.819, 4.107, 11.209], [-0.003, 3.99, 11.31], [-3.884, 3.865, 11.423], [-8.298, 6.634, 12.57], [-1.855, 7.513, 12.631], [1.916, 4.056, 12.741], [-1.893, 4.142, 12.824], [-10.584, 8.77, 12.896], [-5.247, 7.546, 13.028], [-1.528, 5.878, 14.296], [1.839, 2.449, 14.387], [-6.887, 7.143, 14.533], [-0.229, 0.432, 14.488], [-9.53, 7.731, 14.542], [-4.859, 9.154, 14.56], [-7.515, 9.79, 14.677], [1.162, 5.151, 14.592], [-3.531, 3.797, 14.596], [-0.887, 3.133, 14.601], [-6.173, 4.478, 14.633], [-4.194, 6.418, 14.666], [-0.032, 6.229, 16.751], [0.684, 3.576, 16.756], [-7.33, 5.604, 16.797], [-8.669, 10.903, 16.778], [-7.998, 8.235, 16.807], [-10.658, 8.894, 16.764], [-2.654, 6.928, 16.806], [-1.312, 1.569, 16.777], [-5.978, 10.242, 16.824], [-1.991, 4.258, 16.785], [-4.668, 4.892, 16.832], [-5.324, 7.583, 16.849], [-7.116, 11.355, 18.988], [-8.44, 6.711, 19.032], [-9.122, 9.362, 18.959], [-6.448, 8.694, 18.991], [-3.774, 8.049, 19.006], [-1.115, 7.373, 19.001], [-2.452, 2.691, 18.944], [-5.776, 6.032, 19.003], [-3.107, 5.372, 18.964], [-0.452, 4.702, 18.938], [2.229, 4.028, 18.984], [0.234, 2.036, 18.952], [-7.574, 9.818, 21.214], [-4.894, 9.16, 21.177], [-9.586, 7.82, 21.198], [-6.902, 7.167, 21.232], [-4.23, 6.479, 21.225], [-1.562, 5.808, 21.142], [1.113, 5.164, 21.149], [-6.234, 4.476, 21.202], [-3.561, 3.832, 21.191], [-0.9, 3.153, 21.163], [1.771, 2.485, 21.147], [-0.231, 0.487, 21.186]]}, "structure_relaxed_in_r2scan": {"lattice_angstrom": [[4.002, 4.002, 0.0], [-12.006, 8.004, 0.0], [-0.954, 2.954, 40.129]], "species": ["Ir", "Ir", "Ir", "Ir", "Ir", "Ir", "Ir", "Ir", "Ir", "Ir", "Ir", "Ir", "Ir", "Ir", "Ir", "Ir", "Ir", "Ir", "Ir", "Ir", "Ir", "Ir", "In", "Ir", "P", "P", "P", "P", "P", "Ga", "Ga", "Ga", "Ga", "Ga", "P", "P", "P", "P", "P", "In", "In", "In", "In", "In", "P", "P", "P", "P", "P", "Ga", "Ga", "Ga", "Ga", "Ga", "P", "P", "P", "P", "P", "In", "In", "In", "In", "In", "P", "P", "P", "P", "P", "Ga", "Ga", "Ga", "Ga", "Ga", "P", "P", "P", "P", "P", "In", "In", "In", "In", "In", "P", "P", "P", "P", "P", "Ga", "Ga", "Ga", "Ga", "Ga", "P", "P", "P", "P", "P", "In", "In", "In", "In", "In", "P", "P", "P", "P", "P", "Ga", "Ga", "Ga", "Ga", "Ga", "P", "P", "P", "P", "P", "Ir", "Ir", "Ir", "Ir", "Ir", "Ir", "Ga", "Ir", "Ir", "Ir", "Ir", "Ir", "Ir", "Ir", "Ir", "Ir", "Ir", "Ir", "Ir", "Ir", "Ir", "Ir", "Ir", "Ir", "Ir", "Ir", "Ir", "Ir", "Ir", "Ir", "Ir", "Ir", "Ir", "Ir", "Ir", "Ir", "Ir", "Ir", "Ir", "Ir", "Ir", "Ir", "Ir", "Ir", "Ir", "Ir", "Ir", "Ir"], "cartesian_positions_angstrom": [[-8.43, 10.686, -16.852], [0.884, 3.363, -16.84], [0.286, 6.025, -16.793], [-2.414, 6.688, -16.814], [-1.048, 1.383, -16.82], [-5.746, 10.065, -16.816], [-5.075, 7.33, -16.788], [-7.778, 8.024, -16.799], [-7.1, 5.36, -16.755], [-10.398, 8.709, -16.793], [-4.423, 4.684, -16.75], [-1.766, 3.978, -16.752], [2.441, 3.815, -14.73], [0.473, 1.857, -14.653], [-0.844, 7.091, -14.64], [-0.204, 4.488, -14.615], [-2.842, 5.179, -14.628], [-3.501, 7.771, -14.51], [-6.891, 11.214, -14.55], [-8.945, 9.172, -14.508], [-8.244, 6.488, -14.514], [-5.515, 5.766, -14.354], [-6.224, 8.479, -14.432], [-2.127, 2.467, -14.279], [-8.511, 10.815, -13.014], [-7.209, 5.362, -12.889], [0.134, 6.127, -12.823], [-3.895, 5.904, -12.724], [-0.496, 2.169, -12.636], [-9.397, 7.71, -12.573], [-0.124, 4.126, -11.428], [-3.983, 3.982, -11.284], [-3.854, 7.795, -11.174], [3.644, 4.266, -11.176], [-6.048, 7.991, -10.404], [-10.177, 7.988, -10.331], [-2.017, 4.074, -10.011], [-5.896, 3.965, -9.934], [1.73, 4.041, -9.946], [-5.972, 9.908, -8.751], [-6.009, 6.159, -8.64], [-9.97, 9.924, -8.61], [-2.008, 2.06, -8.48], [-2.008, 6.004, -8.403], [-8.023, 6.024, -7.076], [0.016, 6.01, -6.943], [-4.064, 6.01, -6.988], [-7.949, 9.995, -7.084], [0.04, 1.98, -7.021], [-8.004, 8.004, -5.714], [-4.002, 4.002, -5.714], [-4.002, 8.004, -5.714], [0.0, 0.0, -5.714], [0.0, 4.002, -5.714], [-10.005, 8.004, -4.406], [-2.001, 8.004, -4.406], [-6.003, 8.004, -4.406], [2.001, 4.002, -4.406], [-2.001, 4.002, -4.406], [-6.003, 10.005, -2.857], [-2.001, 6.003, -2.857], [-6.003, 6.003, -2.857], [2.001, 2.001, -2.857], [-2.001, 2.001, -2.857], [-8.004, 6.003, -1.308], [0.0, 6.003, -1.308], [-4.002, 6.003, -1.308], [-8.004, 10.005, -1.308], [0.0, 2.001, -1.308], [-8.004, 8.004, 0.0], [-4.002, 4.002, 0.0], [-4.002, 8.004, 0.0], [0.0, 0.0, 0.0], [0.0, 4.002, 0.0], [-10.005, 8.004, 1.308], [-2.001, 8.004, 1.308], [-6.003, 8.004, 1.308], [2.001, 4.002, 1.308], [-2.001, 4.002, 1.308], [-6.003, 10.005, 2.857], [-2.001, 6.003, 2.857], [-6.003, 6.003, 2.857], [2.001, 2.001, 2.857], [-2.001, 2.001, 2.857], [-8.004, 6.003, 4.406], [0.0, 6.003, 4.406], [-4.002, 6.003, 4.406], [-8.004, 10.005, 4.406], [0.0, 2.001, 4.406], [-8.004, 8.004, 5.714], [-4.002, 4.002, 5.714], [-4.002, 8.004, 5.714], [0.0, 0.0, 5.714], [0.0, 4.002, 5.714], [-9.985, 7.98, 7.072], [-2.023, 8.036, 7.025], [-6.012, 8.051, 7.085], [2.006, 3.941, 6.987], [-1.993, 4.013, 6.949], [-1.997, 1.989, 8.413], [-1.943, 5.99, 8.492], [-6.09, 6.031, 8.617], [-9.851, 9.996, 8.633], [-6.102, 10.032, 8.747], [-3.969, 5.719, 9.957], [-0.032, 2.083, 9.944], [0.074, 5.97, 10.024], [-8.027, 5.829, 10.341], [-8.021, 9.935, 10.39], [-3.764, 7.639, 11.18], [3.803, 4.117, 11.184], [-0.013, 3.997, 11.293], [-3.885, 3.862, 11.443], [-8.312, 6.622, 12.586], [-1.855, 7.501, 12.635], [1.914, 4.067, 12.733], [-1.871, 4.122, 12.834], [-10.63, 8.762, 12.901], [-5.223, 7.511, 13.017], [-1.533, 5.876, 14.275], [1.846, 2.439, 14.355], [-6.866, 7.128, 14.519], [-0.221, 0.452, 14.524], [-9.554, 7.725, 14.554], [-4.822, 9.122, 14.559], [-7.526, 9.776, 14.704], [1.177, 5.122, 14.631], [-3.532, 3.773, 14.615], [-0.909, 3.128, 14.643], [-6.159, 4.476, 14.646], [-4.212, 6.43, 14.721], [-0.018, 6.23, 16.751], [0.671, 3.567, 16.765], [-7.315, 5.612, 16.776], [-8.668, 10.916, 16.793], [-7.999, 8.226, 16.814], [-10.666, 8.896, 16.75], [-2.64, 6.934, 16.808], [-1.309, 1.577, 16.806], [-5.958, 10.243, 16.823], [-1.998, 4.267, 16.789], [-4.65, 4.878, 16.829], [-5.321, 7.577, 16.857], [-7.116, 11.368, 18.966], [-8.444, 6.727, 19.016], [-9.128, 9.373, 18.939], [-6.46, 8.703, 18.981], [-3.776, 8.072, 18.983], [-1.118, 7.382, 18.999], [-2.462, 2.703, 18.945], [-5.79, 6.038, 18.985], [-3.112, 5.383, 18.97], [-0.45, 4.718, 18.932], [2.218, 4.029, 18.987], [0.236, 2.041, 18.95], [-7.576, 9.841, 21.206], [-4.903, 9.164, 21.135], [-9.593, 7.831, 21.174], [-6.921, 7.183, 21.202], [-4.237, 6.505, 21.195], [-1.564, 5.824, 21.105], [1.113, 5.172, 21.132], [-6.24, 4.481, 21.174], [-3.568, 3.846, 21.169], [-0.904, 3.163, 21.144], [1.762, 2.492, 21.123], [-0.235, 0.493, 21.171]]}}], "notes_on_the_results": {"notes": ["in cells 1, 2 and 3 the two interfaces together are rich in the semiconductor's anions, as the search could choose among a face's endings and add atoms; a real contact with fewer to draw on could have another barrier", "the chemical potentials given are in the middle of the range that the two crystals allow; the search could add or remove atoms at those, as if from a reservoir, and the interface energy includes what that gained; had the two crystals been their only source, with pure elements left over, the same cells would give about 0.8 J/m², or less if those elements reacted in turn", "in 2 of its 4 cells the two crystals have mixed, so the interface isn't abrupt: the barrier there is that of the mixed layer found, and not of the contact's own crystal and face, and the interface energy includes the heat of that reaction, as far as this thin cell and short search let it go"]}, "run_times": ["structure search with the learned potential PET-MAD, 7 runs (132 to 204 atoms): 671 to 1,301 s each on 16 vCPUs (AMD EPYC, Intel Xeon).", "r²SCAN relaxation in our DFT code, 4 runs (132 to 167 atoms): 160 to 522 s each on 16 vCPUs (AMD EPYC, Intel Xeon).", "r²SCAN single point in our DFT code (135 atoms): 1,598 s on 16 vCPUs (Intel Xeon).", "r²SCAN single point in our DFT code, 3 runs (132 to 167 atoms): 205 to 499 s each on 16 vCPUs (AMD EPYC, Intel Xeon)."]}